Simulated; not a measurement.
{"material": "amorphous Zr₇₉Sr₁₃Sc₈ oxide", "family": "amorphous high-κ oxides", "design": {"base": "Zr", "second": "Sc", "second_percent": 8, "third": "Sr", "third_percent": 13, "fourth": null, "fourth_percent": 0, "nitrogen": 0}, "nominal_atomic_percent": {"O": 64.66, "Sc": 2.83, "Sr": 4.59, "Zr": 27.92}, "method": "One cell of this glass, which learned potentials quenched from the melt and DFT then relaxed. One cell's values scatter about the glass's. Springs kept the hot anions from pairing. So fast a quench leaves more disorder than a real glass has, and the composition may really crystallise or unmix. VASP then calculated the cells in r²SCAN+rVV10 at one k-point, without spin. A cell counts as relaxed if no force is over 0.15 eV/Å. A learned potential proposes how the ions follow a strain or a field, and directions in which it slides are pinned. That can leave one cell's modulus a fifth too high. The moduli are Voigt's averages, an upper bound. Neighbours are counted within 1.32 times the cation's usual distance to its three nearest anions, and their means are over the cations. The mean bond length averages each kind of bond's median. The formation energy is from the elements' crystals and molecules, whose runs had their own cutoff and k-meshes, with no correction. The electrons' responses are plain r²SCAN's. The spectrum is of independent electrons on a finer mesh, with the empty bands raised by HSE06's shift. Tauc's line is fitted where α is 30,000 to 200,000 per cm, and no gap is given where it ends well below the cells' lowest transitions. The index is at 633 nm, from ε∞ in a finite field, with that spectrum's dispersion.", "check_against_measurements": {"summary": "Against measurements on dense films and bulk glasses of oxides and oxynitrides, this method's mean error, and its root-mean-square error in a change, were: density 1% low and 5% (45 cases); Young's modulus 18% low and 21% (29 cases); index 1% high and 3% (34 cases); dielectric constant κ 3% low and 37% (76 cases); Tauc gap 13% low and 23% (31 cases, and 1 with no value). Over amorphous materials of all sorts, they were 1% high and 2% for 50 bond lengths, and 1% high and 13% for 53 coordination numbers. No formation energy or thermal conductivity was compared.", "properties": {"density": {"bar": "met", "least_change_taken_as_resolved": "12%"}, "Young's modulus": {"bar": "missed, with an error in a change of 21% (23% among films), against a bar of 11% and 64% for predicting no change", "least_change_taken_as_resolved": "26%"}, "refractive index": {"bar": "missed, with an error in a change of 4.1% among films, against a bar of 3.5% and 19% for predicting no change", "least_change_taken_as_resolved": "7%"}, "dielectric constant κ": {"bar": "missed, with an error in a change of 37% (45% among films), against a bar of 15% and 90% for predicting no change", "least_change_taken_as_resolved": "57%"}, "Tauc gap": {"bar": "missed, with an error in a change of 23%, against a bar of 9% and 39% for predicting no change", "least_change_taken_as_resolved": "26%"}, "mean bond length": {"bar": "missed, with an error in a change of 2.7% among films, against a bar of 2% and 22% for predicting no change", "least_change_taken_as_resolved": "4%"}, "mean coordination number": {"bar": "missed, with an error in a change of 13% (15% among films), against a bar of 10% and 69% for predicting no change", "least_change_taken_as_resolved": "17%"}}}, "known_limit": "In the comparison with measurements, five of nine films with much La or Zr had a calculated κ of 1.6 to 1.8 times the measured one, though two of LaLuO₃ had a third too little. So a rise in κ that comes from adding either may not be real.", "atoms_in_the_cell": {"O": 64, "Sc": 2, "Sr": 5, "Zr": 28}, "density_g_per_cm3": 5.292, "youngs_modulus_gpa": 123.534, "mean_coordination": 6.514, "mean_bond_length_angstrom": 2.199, "formation_energy_ev_per_atom": -3.652, "static_dielectric_constant": 23.775, "refractive_index": 2.125, "tauc_gap_ev": 5.271, "bulk_modulus_gpa": 121.128, "shear_modulus_gpa": 46.44, "electronic_dielectric_constant": 4.367, "hse06_gap_between_levels_at_gamma_ev": 5.207, "failures": [], "structure_from_the_learned_potential": {"cubic_cell_side_angstrom": 10.884, "positions_angstrom": {"O": [[6.69, 2.578, 1.666], [3.661, 4.218, 7.276], [5.869, 0.409, 0.669], [2.206, 5.721, 3.787], [9.279, 1.914, 1.926], [3.632, 1.701, 7.424], [10.602, 7.538, 10.116], [5.939, 5.976, 10.238], [10.309, 4.739, 10.45], [9.885, 4.459, 2.207], [9.556, 10.35, 8.741], [8.779, 7.534, 1.106], [10.577, 6.771, 3.07], [8.596, 10.576, 0.792], [7.105, 6.742, 6.218], [1.266, 9.71, 8.733], [1.188, 1.441, 8.822], [4.369, 5.648, 1.946], [5.932, 1.193, 6.741], [5.712, 8.889, 5.673], [9.05, 4.719, 7.685], [0.071, 10.396, 6.408], [1.558, 3.36, 2.823], [2.992, 6.091, 9.246], [10.592, 3.067, 4.693], [4.365, 3.719, 9.948], [6.91, 7.527, 3.281], [3.635, 1.162, 9.888], [0.62, 6.771, 7.985], [6.961, 1.365, 9.153], [7.221, 5.133, 1.872], [7.417, 3.703, 10.292], [1.756, 3.672, 10.683], [4.721, 10.709, 4.113], [9.622, 1.977, 10.227], [1.545, 6.736, 0.874], [3.303, 2.751, 4.713], [10.058, 8.08, 5.992], [4.057, 7.709, 4.06], [0.355, 0.349, 3.441], [6.183, 3.969, 7.473], [1.114, 4.233, 8.169], [3.268, 0.792, 2.089], [0.096, 5.316, 5.776], [6.003, 2.09, 4.388], [4.325, 3.086, 1.849], [1.207, 2.076, 6.409], [9.154, 2.205, 7.254], [8.619, 0.62, 4.86], [2.215, 10.876, 5.129], [8.499, 7.649, 8.149], [7.563, 10.018, 6.765], [7.027, 10.764, 3.027], [4.024, 8.526, 0.981], [1.004, 1.371, 0.768], [8.66, 5.432, 4.56], [5.744, 9.505, 9.048], [3.713, 10.031, 7.308], [1.659, 8.771, 2.875], [4.901, 7.143, 7.629], [0.565, 9.746, 0.533], [9.862, 9.129, 3.085], [1.953, 8.344, 5.655], [4.994, 4.889, 4.754]], "Sc": [[1.65, 10.611, 1.97], [2.934, 2.205, 0.623]], "Sr": [[3.428, 8.516, 9.466], [8.423, 6.094, 10.087], [6.53, 8.985, 1.078], [8.088, 3.198, 3.637], [2.33, 6.116, 6.45]], "Zr": [[4.822, 5.381, 8.678], [10.545, 8.464, 8.223], [8.49, 6.372, 2.723], [3.697, 9.391, 5.268], [0.282, 4.922, 3.705], [6.607, 8.352, 7.542], [0.02, 0.329, 10.047], [5.776, 6.849, 4.695], [5.761, 4.358, 0.756], [3.119, 7.323, 2.148], [1.019, 5.789, 9.814], [10.697, 3.556, 6.802], [0.438, 9.181, 4.662], [5.278, 1.151, 2.467], [10.781, 7.983, 1.322], [4.874, 2.884, 6.072], [1.411, 1.88, 4.393], [5.132, 0.531, 8.637], [10.669, 3.172, 0.767], [1.937, 0.232, 7.28], [3.552, 4.309, 3.34], [7.709, 3.172, 8.419], [9.175, 0.264, 6.866], [6.553, 0.036, 5.086], [7.69, 1.457, 0.289], [2.693, 3.043, 8.732], [9.093, 0.064, 2.771], [9.101, 6.326, 6.347]]}}, "structure_relaxed_by_dft": {"cubic_cell_side_angstrom": 10.881, "positions_angstrom": {"O": [[6.703, 2.617, 1.663], [3.589, 4.206, 7.215], [5.924, 0.419, 0.646], [2.182, 5.706, 3.777], [9.29, 1.927, 1.954], [3.682, 1.667, 7.399], [10.616, 7.525, 10.175], [5.893, 5.977, 10.127], [10.317, 4.753, 10.518], [9.839, 4.459, 2.233], [9.555, 10.357, 8.741], [8.781, 7.56, 1.151], [10.578, 6.774, 3.065], [8.677, 10.599, 0.763], [7.285, 6.833, 6.136], [1.234, 9.691, 8.707], [1.193, 1.416, 8.835], [4.329, 5.628, 1.923], [5.993, 1.203, 6.714], [5.711, 8.924, 5.667], [9.016, 4.709, 7.692], [0.085, 10.603, 6.319], [1.485, 3.347, 2.823], [2.964, 6.238, 9.114], [10.554, 3.037, 4.75], [4.318, 3.709, 9.868], [6.834, 7.415, 3.375], [3.667, 1.063, 9.844], [0.392, 6.67, 7.963], [6.987, 1.332, 9.131], [7.212, 5.215, 1.738], [7.374, 3.68, 10.252], [1.781, 3.686, 10.679], [4.728, 10.687, 4.068], [9.657, 2.008, 10.258], [1.596, 6.77, 0.874], [3.299, 2.71, 4.651], [10.06, 8.207, 6.061], [4.009, 7.662, 4.148], [0.37, 0.362, 3.441], [6.137, 3.97, 7.411], [1.082, 4.236, 8.23], [3.326, 0.758, 1.995], [0.147, 5.3, 5.8], [5.995, 2.064, 4.354], [4.313, 3.072, 1.793], [1.316, 2.181, 6.477], [9.148, 2.192, 7.272], [8.6, 0.604, 4.853], [2.259, 0.039, 5.129], [8.474, 7.639, 8.234], [7.555, 9.972, 6.778], [7.04, 10.742, 2.99], [4.053, 8.545, 1.089], [1.034, 1.366, 0.775], [8.808, 5.409, 4.569], [5.698, 9.404, 9.03], [3.715, 10.007, 7.321], [1.662, 8.784, 2.918], [4.964, 6.942, 7.22], [0.642, 9.729, 0.53], [9.875, 9.141, 3.101], [1.925, 8.433, 5.733], [4.991, 4.814, 4.715]], "Sc": [[1.683, 10.618, 1.985], [2.974, 2.167, 0.537]], "Sr": [[3.33, 8.637, 9.655], [8.392, 6.054, 10.158], [6.55, 8.974, 1.094], [8.093, 3.183, 3.672], [2.3, 6.201, 6.472]], "Zr": [[4.755, 5.386, 8.588], [10.481, 8.435, 8.359], [8.448, 6.378, 2.759], [3.707, 9.4, 5.267], [0.228, 4.927, 3.737], [6.625, 8.318, 7.519], [0.008, 0.339, 10.083], [5.705, 6.779, 4.861], [5.73, 4.37, 0.717], [3.111, 7.313, 2.221], [1.016, 5.759, 9.825], [10.685, 3.548, 6.833], [0.431, 9.255, 4.699], [5.299, 1.149, 2.447], [10.794, 7.993, 1.376], [4.864, 2.867, 6.027], [1.386, 1.89, 4.442], [5.159, 0.478, 8.59], [10.707, 3.179, 0.833], [1.942, 0.215, 7.274], [3.506, 4.274, 3.296], [7.658, 3.169, 8.367], [9.145, 0.254, 6.877], [6.553, 0.005, 5.065], [7.705, 1.492, 0.277], [2.656, 3.012, 8.651], [9.103, 0.075, 2.771], [9.225, 6.364, 6.402]]}}, "run_times": ["melt and quench on the learned potential PET-MAD-S 1.6 (with VASP's single points, to correct its pressure), 6 runs (99 to 102 atoms): 7,172 to 13,243 s each on 4 vCPUs (AMD EPYC).", "r²SCAN+rVV10 relaxation in VASP, 6 runs (99 to 102 atoms): 443 to 1,655 s each on 16 vCPUs (AMD EPYC, Intel Xeon).", "r²SCAN response to a field in VASP, 4 runs (99 to 102 atoms): 2,464 to 3,485 s each on 16 vCPUs (AMD EPYC).", "r²SCAN+rVV10 force constants in VASP, 4 runs (99 to 102 atoms): 603 to 1,077 s each on 16 vCPUs (AMD EPYC, Intel Xeon).", "r²SCAN+rVV10 elastic constants in VASP, 6 runs (99 to 102 atoms): 804 to 2,061 s each on 16 vCPUs (AMD EPYC, Intel Xeon).", "HSE06 levels in VASP, 4 runs (99 to 102 atoms): 260 to 589 s each on 16 vCPUs (AMD EPYC, Intel Xeon).", "r²SCAN optical spectrum in VASP, 4 runs (99 to 102 atoms): 1,058 to 1,668 s each on 16 vCPUs (AMD EPYC)."]}